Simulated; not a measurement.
{"formula": "Mg2CrWO6", "space_group": "P2_1/c", "property": "electric field gradients and quadrupole couplings", "method": {"name": "r²SCAN+U (U = 1 eV on Cr and 3 eV on W)", "program": "dft", "known_error": "In our tests on 74 crystals, none a known magnet or with a U, 83 quadrupole couplings lay typically 10% from the measured ones, but small ones can be far off, and in four salts with nearly degenerate d orbitals Fe's Mössbauer splittings were mostly 1.6 to 3 times too large."}, "notes": ["The gradients are for atoms at rest. Vzz is the tensor's principal value of largest size. A coupling is the size of eQVzz/h, for the isotope's tabulated quadrupole moment Q (Stone, IAEA, INDC(NDS)-0833, 2021). A site's number counts its element's sites in the structure's order.", "Spin–orbit coupling is left out, which can move the gradients at and beside W. In our tests it moved some heavy elements' by next to nothing, and Bi's in Bi₂Se₃ by over half.", "We haven't compared a gradient at W with measurement, so the known error doesn't cover it.", "The gradients are those of the magnetic state, whose order, uneven filling of the orbitals or slight distortion can give a site a gradient or an asymmetry that the structure's symmetry forbids. Where it makes a site's atoms differ, the largest is given. An NQR line leaves out the hyperfine field of that order, which would split it.", "The remaining notes are on the crystal's structure and ground state.", "The gap in r²SCAN+U may be too narrow, but a U on Mo or W can also open a gap in a crystal that is really a metal.", "The magnetic orders were compared without spin–orbit coupling, which is strong on W, and can change which is lowest.", "r²SCAN+U can choose the wrong magnetic order, or give one to a crystal that really has none."], "caution": "The crystal's structure or ground state is in some doubt; see the notes after the results.", "structure": {"cell": {"a": 5.105, "b": 5.282, "c": 9.049, "beta": 124.13}, "sites": [["Mg", "4e", 0.2484, 0.0482, 0.7476], ["Cr", "2a", 0, 0, 0], ["W", "2d", 0.5, 0, 0.5], ["O", "4e", 0.126, 0.0765, 0.251], ["O", "4e", 0.2436, 0.6781, 0.0609], ["O", "4e", 0.3937, 0.1824, 0.0718]], "relaxed_in": "r²SCAN+U (U = 1 eV on Cr and 3 eV on W)", "starting_structure": "a calculated one from the Alexandria database"}, "values": {"sites": {"Mg": {"Vzz_1e21_V_per_m2": -1.98, "asymmetry": 0.21, "Vzz_axis": "at 71° to its shortest bond (to O)", "isotope": "25Mg", "quadrupole_coupling_size_MHz": 9.5, "highest_NQR_line_MHz": 2.83}, "Cr": {"Vzz_1e21_V_per_m2": -2.64, "asymmetry": 0.63, "isotope": "53Cr", "quadrupole_coupling_size_MHz": 9.58, "highest_NQR_line_MHz": 5.1}, "W": {"Vzz_1e21_V_per_m2": 18.8, "asymmetry": 0.51}, "O1": {"Vzz_1e21_V_per_m2": 4.63, "asymmetry": 0.55, "isotope": "17O", "quadrupole_coupling_size_MHz": 2.87, "highest_NQR_line_MHz": 0.817}, "O2": {"Vzz_1e21_V_per_m2": 3.15, "asymmetry": 0.39, "isotope": "17O", "quadrupole_coupling_size_MHz": 1.95, "highest_NQR_line_MHz": 0.569}, "O3": {"Vzz_1e21_V_per_m2": 3.65, "asymmetry": 0.59, "isotope": "17O", "quadrupole_coupling_size_MHz": 2.26, "highest_NQR_line_MHz": 0.64}}}, "ground_state": {"method": "r²SCAN+U", "program": "dft", "energy_above_hull_meV_per_atom": 104, "magnetic_order": "ferromagnetic"}, "notes_on_the_results": {"notes": ["The remaining notes are on the crystal's structure and ground state.", "Another structure of this formula, one from the Materials Project in space group P1, lies 22 meV per atom below the crystal.", "The lowest calculated mixture of competing phases rests on the fitted energy of W, with which that metal's compounds are usually off by 0.1 eV for each of its atoms, and seldom by over 0.3. Alloys and other metal-rich compounds of W are left out in r²SCAN+U, and one of them might lower the mixture.", "The gap depends on the magnetic order: on the k-points of the final runs in r²SCAN+U, an order with opposed spins at +6.1 meV per Cr or W atom has a gap about 0.3 eV wider than the given order's.", "The electrons with a U may settle in several states, and this is the lowest that a search found in this cell."]}, "run_times": {"this_property": ["r²SCAN+U single point with electric field gradients (20 atoms, 200 k-points, spin-polarised): 27 s on 16 vCPUs (AMD EPYC)."]}}